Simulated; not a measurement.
{"formula": "PtSnS4", "space_group": "P2/m", "property": "surface energy and band edges", "of": {"face": "(0 0 1)", "termination": "S, with S at 0.11 Å and PtSn at 1.40 Å beneath it as cut"}, "method": {"name": "r²SCAN+rVV10 on a slab, with HSE06 for the band edges that are marked so", "program": "dft", "known_error": "In our tests on ten faces, ionisation energies were on average 0.4 eV off in HSE06 and 0.8 in r²SCAN, and up to 1.1 and 1.7 too low (MgO), and seven faces' affinities 0.3 and 0.4 eV off on average, and up to 0.9 and 1.2; the surface energy is untested."}, "notes": ["Layers, chains or molecules can stay where the learned potential left them, with forces under the limit, so the outer atoms' moves are unsure.", "The cut breaks no bond between nearest neighbours.", "The slab is bare and stoichiometric. A learned potential (PET-OMat) chose its cut and starting positions, from which r²SCAN+rVV10 relaxed it, with its middle held. A reconstruction may have been missed.", "The values leave out spin–orbit coupling.", "The remaining notes are on the crystal's structure and ground state.", "The gap in r²SCAN+rVV10 is typically 20 to 30% too narrow, by our tests."], "caution": "The crystal's structure or ground state is in some doubt; see the notes after the results.", "structure": {"cell": {"a": 6.223, "b": 3.61, "c": 5.586, "beta": 90.84}, "sites": [["Pt", "1a", 0, 0, 0], ["Sn", "1e", 0.5, 0.5, 0], ["S", "2m", 0.3162, 0, 0.2512], ["S", "2n", 0.1447, 0.5, 0.7693]], "relaxed_in": "r²SCAN+rVV10", "starting_structure": "a calculated one from the Open Quantum Materials Database", "slab": {"atoms": 24, "thickness_A": 22.3, "surface_cell": {"a": 3.61, "b": 6.22, "gamma": 90.0}}}, "values": {"surface_energy_J_per_m2": 0.17, "cleavage_energy_meV_per_A2": 20.8, "ionisation_energy_eV": 6.3, "electron_affinity_eV": 5.08, "ionisation_energy_hse06_eV": 6.55, "electron_affinity_hse06_eV": 4.78, "gap_at_face_eV": 1.22, "tensile_surface_stress_averaged_over_directions_N_per_m": 0.2, "outer_atoms_move_out_from_slab_middle_A": {"S": 0.0}}, "ground_state": {"method": "r²SCAN+rVV10", "program": "dft", "energy_above_hull_meV_per_atom": 7, "magnetic_order": "none"}, "notes_on_the_results": {"notes": ["The remaining notes are on the crystal's structure and ground state.", "The crystal's relaxation moved far from the starting structure."]}, "run_times": {"this_property": ["The learned potential PET-OMat, first guess at the structure, which DFT may not use (6 atoms): 10 s on 4 vCPUs (AMD EPYC).", "The learned potential PET-OMat, screening and relaxations of candidate slabs (at most 128 atoms, 13 faces): 3.8 min on 16 vCPUs (AMD EPYC).", "r²SCAN+rVV10 relaxation in a fixed cell, 2 runs (15 k-points, cell with vacuum): 10 s (18 atoms, 4 steps) and 13 s (24 atoms, 2 steps) on 16 vCPUs (AMD EPYC).", "r²SCAN+rVV10 single point, 3 runs: from 9 s (6 atoms, 120 k-points) to 33 s (18 atoms, 24 k-points, cell with vacuum) on 4 vCPUs (Intel Xeon), summing to 66 s.", "r²SCAN+rVV10 single point (24 atoms, 24 k-points, cell with vacuum): 16 s on 16 vCPUs (Intel Xeon).", "r²SCAN+rVV10 single point with band energies (24 atoms, 24 k-points, bands at 26 k-points, cell with vacuum): 26 s on 16 vCPUs (Intel Xeon).", "r²SCAN+rVV10 single point with band energies, 2 runs (6 atoms, bands at 1 k-point): 8 s (64 k-points) and 10 s (128 k-points) on 4 vCPUs (Intel Xeon).", "HSE06 single point with band energies (6 atoms, 128 k-points, bands at 4 k-points): 14 s on 16 vCPUs (AMD EPYC).", "HSE06 single point (18 atoms, 8 k-points, cell with vacuum): 22 s on 16 vCPUs (AMD EPYC).", "Together these used 93 vCPU-minutes."]}}